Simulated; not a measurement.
{"formula": "K3HPo", "space_group": "Pm-3m", "property": "spin–orbit splittings at the band edges", "method": {"name": "r²SCAN with spin–orbit coupling", "program": "dft", "known_error": "In our tests on 11 semiconductors with no atom heavier than tellurium, r²SCAN's split-off energies were typically 5% under the measured ones (in Carrier and Wei, arXiv:cond-mat/0403409), while its gaps are usually too narrow, and its spin splittings have had only one test against measurement (Sakano et al., arXiv:1205.3005)."}, "notes": ["The bands, and so the gap, were made self-consistent with spin–orbit coupling, with no atom moved.", "The crystal has an inversion, which with time reversal keeps every level twofold, so no band's spins are split.", "The remaining notes are on the crystal's structure and ground state.", "Nearly all the compounds of Po from which the hull is built are copies of like elements' compounds, so a missing competing phase is likelier than usual.", "Without spin–orbit coupling, the gap in r²SCAN+rVV10 of a compound of Pb, Bi or Po can be far wider than the real one, as it is in PbTe and Bi₂Te₃.", "With spin–orbit coupling a gap in r²SCAN+rVV10 is usually too narrow, so it needn't be nearer the real one than the gap without."], "values": {"r²SCAN_gap_without_the_coupling_eV": 3.16, "r²SCAN_gap_with_the_coupling_eV": 2.58, "valence_top_at": "Γ", "conduction_bottom_at": "Γ", "valence_spin_splitting_meV": 0, "valence_spin_splitting_coefficient_α_eV_Å": 0, "conduction_spin_splitting_meV": 0, "conduction_spin_splitting_coefficient_α_eV_Å": 0}, "structure": {"cell": {"a": 5.375}, "sites": [["K", "3c", 0, 0.5, 0.5], ["H", "1b", 0.5, 0.5, 0.5], ["Po", "1a", 0, 0, 0]], "relaxed_in": "r²SCAN+rVV10", "starting_structure": "a guess, made by putting other elements into another crystal's structure, with its cell estimated from like compounds, by learned potentials and a fit to DFT's volumes"}, "ground_state": {"method": "r²SCAN+rVV10", "program": "dft", "energy_above_hull_meV_per_atom": 0, "magnetic_order": "none"}, "notes_on_the_results": {"notes": ["Without the coupling, the valence edge at Γ is a threefold level. With it, the second pair of levels there lies under 1 meV lower than the first, and the third 2.14 eV lower. The closest fit to one threefold level has a split-off energy of 2.14 eV. That doesn't count as a value, since without the coupling another level lies 2.12 eV lower, and the coupling here may be strong enough to mingle the two.", "Without the coupling, the conduction edge isn't a threefold level that lies clear of the other bands, so it gets no split-off energy."]}, "run_times": {"this_property": ["r²SCAN single point, 2 runs (5 atoms): 2 s (54 k-points) and 3 s (256 k-points) on 4 vCPUs (Intel Xeon).", "r²SCAN single point with band energies, 2 runs (5 atoms, 54 k-points): 2 s (bands at 2 k-points) and 4 s (bands at 36 k-points) on 4 vCPUs (Intel Xeon).", "r²SCAN+SOC single point with band energies (5 atoms, 54 k-points, with a search for the band edges over many further k-points): 21 s on 16 vCPUs (Intel Xeon).", "Together these used 6.3 vCPU-minutes."]}}